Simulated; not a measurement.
{"formula": "Ba2In2Sn2As", "space_group": "C2/m", "property": "electric field gradients and quadrupole couplings", "method": {"name": "r²SCAN", "program": "dft", "known_error": "In our tests on 74 crystals, 83 quadrupole couplings of various elements lay typically 10% from the measured ones, and within 25% four times in five, though small ones can be far off."}, "notes": ["The gradients are for atoms at rest. Vzz is the tensor's principal value of largest size. A coupling is the size of eQVzz/h, for the isotope's tabulated quadrupole moment Q (Stone, IAEA, INDC(NDS)-0833, 2021).", "Spin–orbit coupling is left out, which can move the gradients at and beside In and Sn. In our tests it moved some heavy elements' by next to nothing, and Bi's in Bi₂Se₃ by over half."], "caution": "Some of these results are doubtful; see the notes after them.", "values": {"sites": {"Ba": {"Vzz_1e21_V_per_m2": -4.45, "asymmetry": 0.93, "isotope": "137Ba", "quadrupole_coupling_size_MHz": 25.4, "highest_NQR_line_MHz": 14.4}, "In": {"Vzz_1e21_V_per_m2": -8.8, "asymmetry": 0.31, "isotope": "115In", "quadrupole_coupling_size_MHz": 164, "highest_NQR_line_MHz": 27.2}, "Sn": {"Vzz_1e21_V_per_m2": -18.4, "asymmetry": 0.38}, "As": {"Vzz_1e21_V_per_m2": 20.1, "asymmetry": 0.01, "Vzz_axis": "towards a neighbouring In", "isotope": "75As", "quadrupole_coupling_size_MHz": 151, "highest_NQR_line_MHz": 75.5}}}, "structure": {"cell": {"a": 13.242, "b": 4.347, "c": 8.409, "beta": 107.59}, "sites": [["Ba", "4i", 0.4982, 0, 0.2747], ["In", "4i", 0.2128, 0, 0.1274], ["Sn", "4i", 0.2024, 0, 0.5754], ["As", "2a", 0, 0, 0]], "relaxed_in": "r²SCAN", "starting_structure": "a calculated one from the Alexandria database"}, "ground_state": {"method": "r²SCAN", "program": "dft", "energy_above_hull_meV_per_atom": 116, "magnetic_order": "none"}, "notes_on_the_results": {"notes": ["By Löwdin's projections, As's p orbital along the axis of Vzz holds 1.11 electrons, and the two across it 1.39 each on average. These counts move charge from anions to cations, so they compare only between sites with like neighbours, and to about 0.03 electron. In our tests such counts followed large changes of a gradient, but not always those of about 10%.", "At Ba, In and Sn, a coarser mesh of k-points may change the gradient by up to a quarter, or by 0.04 × 10²¹ V/m² where it is small.", "Where the asymmetry is near 1, Vzz's sign and axis say little."]}, "run_times": {"this_property": ["r²SCAN single point with electric field gradients, 2 runs (7 atoms): 18 s (1,800 k-points) and 27 s (972 k-points) on 16 vCPUs.", "r²SCAN single point (7 atoms, 480 k-points): 24 s on 16 vCPUs (Intel Xeon).", "Together these used 18 vCPU-minutes."]}}